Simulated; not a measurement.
{"formula": "Ba2MgRh", "space_group": "R3m", "property": "a calculation that gave no result", "of": {"calculation": "the spins' linear response", "settings": {"transition": "Curie", "functional": "r2SCAN"}}, "method": {"name": "the spins' linear response, for the crystal as relaxed in r²SCAN+rVV10", "program": "dft"}, "notes": ["The remaining notes are on the crystal's structure and ground state.", "r²SCAN+rVV10 can give a metal moments that are too large, or that the real one lacks, and can choose the wrong order."], "caution": "The crystal's structure or ground state is in some doubt; see the notes after the results.", "structure": {"cell": {"a": 4.582, "c": 25.166}, "sites": [["Ba", "3a", 0, 0, 0], ["Ba", "3a", 0, 0, 0.1723], ["Mg", "3a", 0, 0, 0.4196], ["Rh", "3a", 0, 0, 0.7534]], "relaxed_in": "r²SCAN+rVV10", "starting_structure": "a calculated one from the Alexandria database"}, "ground_state": {"method": "r²SCAN+rVV10", "program": "dft", "energy_above_hull_meV_per_atom": 88, "magnetic_order": "ferromagnetic", "kind_of_order_is_decided_in_this_method": false}, "notes_on_the_results": {"notes": ["The calculation in r²SCAN gave no ordering temperature. The response couldn't be completed, as happens where a moment dies on the finer mesh or the state is unstable, so there are no values.", "The remaining notes are on the crystal's structure and ground state.", "The magnetic order is undecided, since no order with opposed spins was tried."]}, "run_times": {"this_calculation": ["r²SCAN single point (4 atoms, 108 k-points, spin-polarised, light settings): 12 s on 4 vCPUs (Intel Xeon).", "r²SCAN single point with exchange couplings, stopped by an error (4 atoms, 784 k-points, spin-polarised): 60 s on 16 vCPUs (AMD EPYC).", "Together these used 17 vCPU-minutes."]}}